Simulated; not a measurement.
{"formula": "C22H22N6O4", "space_group": "P-1", "property": "band gap", "method": {"name": "HSE06, without phonons or spin–orbit coupling, but for the values that name the coupling", "program": "dft", "known_error": ""}, "notes": ["Coordinates of k are in the reciprocal axes of the conventional cell."], "structure": {"cell": {"a": 4.73, "b": 9.088, "c": 11.92, "alpha": 69.67, "beta": 89.08, "gamma": 84.44}, "sites": [["C", "2i", 0.0165, 0.3882, 0.2172], ["C", "2i", 0.021, 0.0842, 0.961], ["C", "2i", 0.0806, 0.1243, 0.356], ["C", "2i", 0.0916, 0.547, 0.4557], ["C", "2i", 0.1146, 0.9155, 0.7111], ["C", "2i", 0.1451, 0.2799, 0.3214], ["C", "2i", 0.1736, 0.6622, 0.846], ["C", "2i", 0.2502, 0.1579, 0.0031], ["C", "2i", 0.2957, 0.7422, 0.3368], ["C", "2i", 0.3483, 0.325, 0.3969], ["C", "2i", 0.4168, 0.611, 0.3166], ["H", "2i", 0.0559, 0.5114, 0.1853], ["H", "2i", 0.0729, 0.0921, 0.8695], ["H", "2i", 0.1747, 0.8375, 0.0481], ["H", "2i", 0.1774, 0.035, 0.4356], ["H", "2i", 0.1721, 0.0357, 0.6844], ["H", "2i", 0.2788, 0.5806, 0.927], ["H", "2i", 0.3411, 0.2465, 0.4894], ["H", "2i", 0.3386, 0.8628, 0.2914], ["H", "2i", 0.4247, 0.4037, 0.7457], ["H", "2i", 0.4347, 0.6862, 0.6341], ["H", "2i", 0.5288, 0.1272, 0.1295], ["O", "2i", 0.3092, 0.2919, 0.9481], ["O", "2i", 0.38, 0.067, 0.1039], ["N", "2i", 0.0955, 0.7023, 0.4233], ["N", "2i", 0.2408, 0.8108, 0.8101], ["N", "2i", 0.2881, 0.4864, 0.3929]], "relaxed_in": "r²SCAN+rVV10", "starting_structure": "a measured one from the Crystallography Open Database"}, "values": {"band_gap_eV": 3.59, "gap_type": "direct", "valence_top_at": "zone-boundary point k = (0.5, 0, 0)", "conduction_bottom_at": "zone-boundary point k = (0.5, 0, 0)", "least_direct_gap_eV": 3.59, "band_gap_with_spin_orbit_eV": 3.59}, "ground_state": {"method": "r²SCAN+rVV10", "program": "dft", "energy_above_hull_meV_per_atom": 195, "band_gap_eV": 2.81, "magnetic_order": "none"}, "notes_on_the_results": {"notes": ["The valence bands are as high at a point near k = (0.4, 0.08, 0), to within 0.01 eV.", "Spin–orbit coupling doesn't change the gap in r²SCAN on this structure, and so is taken not to change HSE06's.", "The remaining notes are on the crystal's structure and ground state.", "Its volume ends 7% smaller than in the measured structure from which it began. The calculation leaves out thermal and zero-point expansion."]}, "run_times": {"this_property": ["HSE06 single point with band energies (54 atoms, 30 k-points, bands at 7 k-points): 48 s on 32 vCPUs (Intel Xeon).", "r²SCAN single point, 2 runs (54 atoms): 11 s (24 k-points) and 19 s (84 k-points) on 16 vCPUs (Intel Xeon).", "r²SCAN single point with band energies, 2 runs (54 atoms, 24 k-points): 14 s (bands at 38 k-points) and 30 s (bands at 107 k-points) on 16 vCPUs (Intel Xeon).", "r²SCAN+SOC single point with band energies (54 atoms, 24 k-points, with a search for the band edges over many further k-points): 57 s on 16 vCPUs (Intel Xeon).", "Together these used 61 vCPU-minutes.", "Of these, the runs added for a study of the band edges with spin–orbit coupling (methods run: r²SCAN, r²SCAN+SOC) used 35 vCPU-minutes.", "A calculation may also rest on runs that weren't added for it."]}}